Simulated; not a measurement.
{"formula": "Ti3AlC2", "space_group": "P6_3/mmc", "property": "sound speeds, the Debye temperature, and rough estimates of the thermal conductivity", "method": {"name": "Christoffel's equation for sound, starting from the crystal as relaxed in LDA", "program": "dft", "run_in": "LDA", "by_quantity": ["Debye temperature, longitudinal speed of sound, transverse speed of sound: LDA, from the elastic constants"], "in_general": "The elastic constants, from strained cells in the ground state's own method, give the speeds and the Debye temperature. Cahill's model gives the conductivity of a glass, and Slack's formula a rough one for the crystal, with no scattering calculated and the anharmonicity guessed from Poisson's ratio. In our test on 51 measured crystals, with r²SCAN's elastic constants, Slack's was typically off by a factor of 2.6, either way. The ground state's own program gives the stresses. Our own scripts fit the elastic constants to them, and apply the published formulas."}, "values": {"longitudinal_sound_speed_of_a_polycrystal_in_km/s": 9.03, "shear_sound_speed_of_a_polycrystal_in_km/s": 5.59, "Debye_mean_of_the_sound_speeds_in_km/s": 6.16, "highest_sound_speed_in_any_direction_in_km/s": 9.38, "lowest_sound_speed_in_any_direction_in_km/s": 5.42, "acoustic_impedance_of_a_polycrystal_in_MRayl": 40.1, "Debye_temperature_from_the_elastic_constants_in_K": 798, "least_lattice_thermal_conductivity_at_300_K_by_Cahill's_model_in_W/(m_K)": 1.5, "lattice_thermal_conductivity_at_300_K_by_Slack's_formula_in_W/(m_K)": null}, "structure": {"cell": {"a": 3.028, "c": 18.338}, "sites": [["Ti", "2a", 0, 0, 0], ["Ti", "4f", "1/3", "2/3", 0.127], ["Al", "2b", 0, 0, 0.25], ["C", "4f", "1/3", "2/3", 0.5693]], "relaxed_in": "LDA", "starting_structure": "a calculated one from the Materials Project"}, "notes_on_the_results": {"notes": ["Sound, from the elastic constants by the DFT code's LDA: in a polycrystal 9.03 km/s lengthwise and 5.59 in shear, from a bulk modulus of 177 GPa, a shear modulus of 139 GPa and a density of 4.44 g/cm³. Its acoustic impedance is 40.1 MRayl.", "The three waves' speeds in km/s are 9.38, 5.85 and 5.42 along a; 8.50, 5.42 and 5.42 along c. Over all directions they range from 5.42 to 9.38.", "Debye temperature: 798 K, from a mean speed of 6.16 km/s, which is over the single crystal's directions and weights the slowest waves most.", "Cahill's model gives 1.50 W/(m K) at 300 K for the conductivity that its lattice would have as a glass, which is roughly the least that it could have.", "In LDA it is a metal, whose electrons carry and scatter heat, so Slack's estimate is left out."]}, "run_times": {"this_calculation": ["LDA relaxation in a fixed cell for the elastic constants, 4 runs (12 atoms, 1,936 k-points): from 29 s (4 steps) to 2.0 min (5 steps) on 16 vCPUs (Intel Xeon), summing to 4.9 min."]}}